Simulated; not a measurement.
{"formula": "Sc2AgS", "space_group": "Cmcm", "property": "electric field gradients and quadrupole couplings", "method": {"name": "r²SCAN", "program": "dft", "known_error": "In our tests on 74 crystals, 83 quadrupole couplings of various elements lay typically 10% from the measured ones, and within 25% four times in five, though small ones can be far off."}, "notes": ["The gradients are for atoms at rest. Vzz is the tensor's principal value of largest size. A coupling is the size of eQVzz/h, for the isotope's tabulated quadrupole moment Q (Stone, IAEA, INDC(NDS)-0833, 2021). A site's number counts its element's sites in the structure's order."], "caution": "Some of these results are doubtful; see the notes after them.", "structure": {"cell": {"a": 3.692, "b": 21.669, "c": 3.863}, "sites": [["Sc", "4c", 0, 0.0768, 0.25], ["Sc", "4c", 0, 0.3119, 0.25], ["Ag", "4c", 0, 0.4551, 0.25], ["S", "4c", 0, 0.1938, 0.25]], "relaxed_in": "r²SCAN", "starting_structure": "a guess, made by putting other elements into a known structure and scaling its cell"}, "values": {"sites": {"Sc1": {"Vzz_1e21_V_per_m2": -0.11, "asymmetry": 0.55, "Vzz_axis": "along c", "isotope": "45Sc", "quadrupole_coupling_size_MHz": 0.576, "highest_NQR_line_MHz": 0.119}, "Sc2": {"Vzz_1e21_V_per_m2": -2.65, "asymmetry": 0.0, "Vzz_axis": "along b (towards a neighbouring S)", "isotope": "45Sc", "quadrupole_coupling_size_MHz": 14.1, "highest_NQR_line_MHz": 3.02}, "Ag": {"Vzz_1e21_V_per_m2": -13.6, "asymmetry": 0.24}, "S": {"Vzz_1e21_V_per_m2": -2.2, "asymmetry": 0.52, "isotope": "33S", "quadrupole_coupling_size_MHz": 3.7, "highest_NQR_line_MHz": 1.93}}}, "ground_state": {"method": "r²SCAN", "program": "dft", "energy_above_hull_meV_per_atom": 45, "magnetic_order": "none"}, "notes_on_the_results": {"notes": ["At Sc1, a coarser mesh of k-points changes the gradient by 20%.", "At Ag and S, a coarser mesh of k-points may change the gradient by up to a quarter, or by 0.04 × 10²¹ V/m² where it is small."]}, "run_times": {"this_property": ["r²SCAN single point with electric field gradients, 2 runs (8 atoms): 12 s (1,512 k-points) and 17 s (2,700 k-points) on 16 vCPUs (AMD EPYC)."]}}